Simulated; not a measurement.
{"formula": "AlTa4Se8", "space_group": "F-43m", "property": "plasma frequency and Fermi velocity", "method": {"name": "r²SCAN", "program": "The DFT code and BoltzTraP2 26.3.1", "known_error": "In our tests on 28 metals, its plasma frequencies missed the measured ones by 13% in the median and were mostly too high, most of all in the magnets Fe and FeSn, at 1.7 and 2.6 times the measured."}, "notes": ["BoltzTraP2 interpolated the bands from 73 irreducible k-points. The sums over the Fermi surface are at 300 K, without spin–orbit coupling. The plasma frequency is Drude's, unscreened. All electrons are taken to have one mean free path λ, which isn't calculated. Correlations that make electrons heavier are left out."], "structure": {"cell": {"a": 10.437}, "sites": [["Al", "4a", 0, 0, 0], ["Ta", "16e", 0.3979, 0.3979, 0.3979], ["Se", "16e", 0.1338, 0.1338, 0.1338], ["Se", "16e", 0.6352, 0.6352, 0.6352]], "relaxed_in": "r²SCAN", "starting_structure": "a calculated one, made by putting other elements into a structure from the Materials Project or the Crystallography Open Database and relaxing it with the learned potential PET-OMat"}, "values": {"plasma_frequency_eV": 1.28, "rms_fermi_velocity_1e5_m_per_s": 1.52, "resistivity_times_mean_free_path_1e-16_ohm_m2": 48.1}, "ground_state": {"method": "r²SCAN", "program": "dft", "energy_above_hull_meV_per_atom": 0, "magnetic_order": "none"}, "notes_on_the_results": {"notes": ["On their own k-mesh, these sums have 0.59 states per eV and atom at the Fermi level.", "The remaining notes are on the crystal's structure and ground state.", "The ground state's Fermi level lies about 0.3 eV above a gap of about 0.4 eV, with 1 electron between them for every 13 atoms."]}, "run_times": {"this_property": ["r²SCAN single point with band energies, 2 runs (13 atoms, 6×6×6 k-mesh): 11 s (bands at 20 k-points) and 13 s (bands at 35 k-points) on 4 vCPUs (AMD EPYC).", "r²SCAN single point with band energies, 3 runs (13 atoms, 6×6×6 k-mesh): from 19 s (bands at 73 k-points) to 45 s (bands at 320 k-points) on 16 vCPUs (AMD EPYC), summing to 1.7 min.", "BoltzTraP2, band interpolation and Boltzmann transport, 3 runs (13 atoms, 3 bands): from 2 s (20 irreducible k-points) to 3 s (73 irreducible k-points) on 4 vCPUs (AMD EPYC), summing to 7 s.", "Together these used 29 vCPU-minutes."]}}